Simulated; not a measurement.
{"formula": "Ba2LaBiO6", "space_group": "Fm-3m", "property": "effective masses", "method": {"name": "r²SCAN without spin–orbit coupling or phonons, as the bare bands' conductivity masses, averaged over each edge's carriers at 300 K", "program": "The DFT code and BoltzTraP2 26.3.1", "known_error": "In our tests against HSE06 with spin–orbit coupling, r²SCAN's mean masses were 8% off for the electrons of 12 semiconductors and 13% off for the holes of nine, which were mostly too light."}, "notes": ["The distance to the next band is the least at one k-point, among the states within 0.1 eV of the edge.", "Spin–orbit coupling on its heavy atoms can change the masses markedly.", "Coordinates of k are in the reciprocal axes of the conventional cell.", "The remaining notes are on the crystal's structure and ground state.", "The gap in r²SCAN is typically 20 to 30% too narrow, by our tests."], "caution": "Some of these results are doubtful; see the notes after them.", "structure": {"cell": {"a": 8.843}, "sites": [["Ba", "8c", 0.25, 0.25, 0.25], ["La", "4a", 0, 0, 0], ["Bi", "4b", 0.5, 0.5, 0.5], ["O", "24e", 0.2635, 0, 0]], "relaxed_in": "r²SCAN", "starting_structure": "a calculated one from the Open Quantum Materials Database"}, "values": {"electron_mass_mₑ": 0.47, "electron_density_of_states_mass_mₑ": 0.94, "effective_density_of_conduction_states_at_300_K_per_cm3": 2.3e+19, "conduction_bottom_at": "X", "distance_to_the_next_conduction_band_eV": 3.08, "hole_mass_mₑ": 1.1, "hole_density_of_states_mass_mₑ": 10, "effective_density_of_valence_states_at_300_K_per_cm3": 8.2e+20, "valence_top_at": "near k = (0.52, 0.52, 0.05)", "distance_to_the_next_valence_band_eV": 0.0}, "ground_state": {"method": "r²SCAN", "program": "dft", "energy_above_hull_meV_per_atom": 29, "magnetic_order": "none"}, "notes_on_the_results": {"notes": ["HSE06 puts the valence top at L, so the holes' masses may differ from these.", "The remaining notes are on the crystal's structure and ground state.", "The crystal lies 29 meV per atom above another structure of this formula, one from the Materials Project in space group C2/m."]}, "run_times": {"this_property": ["r²SCAN single point with band energies, 4 runs (10 atoms, 4×4×4 k-mesh): from 5 s (bands at 1 k-point) to 16 s (bands at 120 k-points) on 4 vCPUs (AMD EPYC), summing to 37 s.", "r²SCAN single point with band energies, 3 runs (10 atoms, 4×4×4 k-mesh): from 8 s (bands at 250 k-points) to 12 s (bands at 320 k-points) on 16 vCPUs (AMD EPYC), summing to 31 s.", "BoltzTraP2, band interpolation and Boltzmann transport (10 atoms, 6 bands, 470 irreducible k-points): 18 s on 4 vCPUs (Intel Xeon).", "Together these used 12 vCPU-minutes."]}}